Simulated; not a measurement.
{"formula": "Mg3Ti2O7", "space_group": "Cmc2_1", "property": "Seebeck coefficient against doping and temperature", "of": {"carriers": "holes"}, "method": {"name": "Boltzmann equation at a constant relaxation time, on HSE06's bands with spin–orbit coupling, as our own script fitted them to its levels and r²SCAN's", "program": "The DFT code and BoltzTraP2 26.3.1", "known_error": "In our only tests with gaps over 1 eV in r²SCAN, on three oxides and TiCoSb, whose gaps reach 2.2 eV, it fell short of all 14 measured coefficients, typically by a third. Our checks add no k-points between the lines that a note describes, so a value can occasionally be off by several times what they show, above all where many bands cross near an edge, as in a supercell."}, "notes": ["Each mass is that of one parabolic band with as many holes and the same conductivity or Seebeck coefficient.", "The values without an axis are for grains of all orientations side by side.", "While one sign of carrier conducts, the coefficient depends on how the relaxation time changes with energy, and not on its length. The second set of values has scattering in proportion to the density of states, which in doped crystals missed measurements by more, nearly always falling short, and sometimes had the wrong sign.", "Doping only moves the Fermi level in the static crystal's bands, which is crude at 10²¹ per cm³. Phonon drag and polarons are left out, and whether the crystal can be so doped or so heated isn't calculated.", "The remaining notes are on the crystal's structure and ground state.", "In a wide-gap oxide of Ti, V, Nb, Ta, Mo or W, the gap in r²SCAN is typically 0 to 15% below the measured edge of absorption, by our tests."], "caution": "Some of these results are doubtful; see the notes after them.", "structure": {"cell": {"a": 17.729, "b": 5.131, "c": 5.316}, "sites": [["Mg", "4a", 0, 0.2411, 0], ["Mg", "8b", 0.1945, 0.2566, 0.1171], ["Ti", "8b", 0.1061, 0.2579, 0.5587], ["O", "4a", 0, 0.1358, 0.6073], ["O", "8b", 0.0798, 0.422, 0.2179], ["O", "8b", 0.1324, 0.0626, 0.8476], ["O", "8b", 0.2062, 0.3721, 0.4913]], "relaxed_in": "r²SCAN", "starting_structure": "a calculated one from the Alexandria database"}, "values": {"net_doping_per_cm3": [1e+18, 1e+19, 1e+20, 1e+21], "seebeck_coefficient_microvolt_per_K": {"300 K": [626, 428, 236, 78], "600 K": [724, 526, 330, 150], "900 K": [788, 590, 392, 204]}, "seebeck_coefficient_with_scattering_by_density_of_states_microvolt_per_K": {"300 K": [569, 371, 183, 21], "600 K": [661, 463, 266, 80], "900 K": [720, 522, 324, 132]}, "seebeck_coefficient_by_axis_microvolt_per_K": {"a": {"300 K": [614, 416, 222, 55], "600 K": [694, 496, 299, 110], "900 K": [749, 551, 353, 160]}, "b": {"300 K": [636, 438, 246, 91], "600 K": [744, 546, 350, 173], "900 K": [812, 614, 417, 229]}, "c": {"300 K": [725, 527, 331, 151], "600 K": [818, 620, 422, 226], "900 K": [854, 656, 457, 260]}}, "conductivity_over_relaxation_time_1e18_per_ohm_m_s": {"300 K": [0.016, 0.16, 1.5, 11], "600 K": [0.01, 0.1, 0.97, 7.7], "900 K": [0.0064, 0.064, 0.63, 5.4]}, "conductivity_over_relaxation_time_by_axis_1e18_per_ohm_m_s": {"a": {"300 K": [0.036, 0.36, 3.4, 21], "600 K": [0.019, 0.19, 1.8, 13], "900 K": [0.01, 0.1, 1.0, 7.9]}, "b": {"300 K": [0.009, 0.09, 0.88, 6.9], "600 K": [0.0063, 0.063, 0.62, 5.2], "900 K": [0.0045, 0.045, 0.44, 4.0]}, "c": {"300 K": [0.0033, 0.034, 0.36, 5.4], "600 K": [0.0047, 0.047, 0.48, 5.1], "900 K": [0.0044, 0.044, 0.44, 4.4]}}, "fermi_level_below_the_valence_band_top_eV": {"300 K": [-0.13, -0.07, 0.0, 0.1], "600 K": [-0.32, -0.2, -0.08, 0.06], "900 K": [-0.55, -0.37, -0.19, 0.0]}, "conductivity_mass_in_electron_masses": {"300 K": [1.8, 1.8, 1.8, 2.6], "600 K": [2.8, 2.8, 2.9, 3.7], "900 K": [4.4, 4.4, 4.5, 5.2]}, "seebeck_mass_in_electron_masses": {"300 K": [2.8, 2.8, 2.8, 2.7], "600 K": [3.0, 3.0, 3.0, 3.0], "900 K": [3.3, 3.3, 3.3, 3.3]}, "highest_power_factor_over_relaxation_time_1e10_W_per_m_K2_s": {"300 K": 9.8, "600 K": 18, "900 K": 23}, "doping_at_that_power_factor_per_cm3": {"300 K": 3e+20, "600 K": 7e+20, "900 K": 1e+21}, "seebeck_coefficient_at_that_power_factor_microvolt_per_K": {"300 K": 159, "600 K": 174, "900 K": 204}, "gap_of_these_bands_eV": 4.55}, "ground_state": {"method": "r²SCAN", "program": "dft", "energy_above_hull_meV_per_atom": 72, "magnetic_order": "none"}, "notes_on_the_results": {"notes": ["The bands are r²SCAN's, corrected by a fit to HSE06's own levels at 42 k-points. Near the edges the fit misses a point that is left out of it by about 4 meV, on average.", "The bands have a gap of 4.55 eV, against a gap of 3.34 eV in r²SCAN with spin–orbit coupling.", "Within 0.3 eV of their top, the valence bands have maxima at Γ (one valley), at Γ (one valley, 0.14 eV lower), at a point near k = (1, 0.42, 0) (2 valleys, 0.15 eV lower), at the zone-boundary point k = (0, 0, 0.5) (one valley, in one spin–orbit branch, 0.17 eV lower) and further off at other points. Here k is in the reciprocal axes of the conventional cell. Valleys with a barrier of under 15 meV between them count as one. Where the coupling parts the spins, a valley that is named for a point may lie beside it. Where two bands cross, the interpolation can make the crossing look like a valley.", "The sums count the calculated bands' states within 1.2 eV of the band edges, with BoltzTraP2's limit on the Fermi function's argument (fd._FD_XMAX) set to 60. For the second set, our script finds the mean squared velocity at each energy in bins of 0.005 meV, on up to eight randomly shifted k-meshes.", "BoltzTraP2 interpolated the bands from 518 k-points that symmetry leaves distinct, and misses further points near the edges by about 1 meV. The crystal's lattice planes lie up to 8.9 Å apart, so each k-point near a band edge was put on a line of 16 across the zone, at right angles to those planes. As a check, the sums were repeated with lines of half as many, and with a Fourier series that is smoother from one line to the next, each time with other random shifts. That changes the given tables of Seebeck coefficients and conductivities by 1% or less, with a coefficient's size taken as at least 86 μV/K and at most 500.", "The highest power factor is sought among the dopings of 10¹⁷ to 10²¹ per cm³ that give the coefficient the carriers' own sign, and leave the Fermi level within 0.5 eV of the gap. At 900 K it is still rising at one of those limits."]}, "run_times": {"this_property": ["r²SCAN+SOC single point with band energies, 6 runs (24 atoms, 36 k-points): from 22 s (bands at 12 k-points) to 47 s (bands at 55 k-points) on 16 vCPUs (AMD EPYC), summing to 3.3 min.", "Gaussian-process model of a hybrid's correction to the bands, 3 runs: 2 to 3 s each on 4 vCPUs (Intel Xeon), summing to 7 s.", "HSE06+SOC single point with band energies, 5 runs (24 atoms, 36 k-points, bands at 6 k-points, light settings): 1.7 to 2.9 min each on 32 vCPUs, summing to 11 min.", "r²SCAN+SOC single point with band energies, 5 runs (24 atoms, 36 k-points): from 63 s to 3.6 min (both of those: bands at 73 k-points) on 16 vCPUs (Intel Xeon), summing to 12 min.", "BoltzTraP2, band interpolation and Boltzmann transport, 3 runs (24 atoms, 54 bands): from 60 s (327 irreducible k-points) to 76 s (518 irreducible k-points) on 4 vCPUs (AMD EPYC), summing to 3.3 min.", "BoltzTraP2, band interpolation and search for valleys (24 atoms, 54 bands, 160 irreducible k-points): 5 s on 4 vCPUs (AMD EPYC).", "Together these used 10 vCPU-hours."]}}